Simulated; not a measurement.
{"formula": "InPSe3S", "space_group": "P1", "property": "band gap", "method": {"name": "HSE06, without phonons or spin–orbit coupling, but for the values that name the coupling", "program": "dft", "known_error": "In our tests on 150 semiconductors to which it gave 1 to 4 eV, HSE06 missed the measured gap by 0.3 eV on average, and was up to about 1 eV too narrow in ionic ones."}, "notes": ["Coordinates of k are in the reciprocal axes of the conventional cell."], "values": {"band_gap_eV": 2.55, "gap_type": "indirect", "valence_top_at": "zone-boundary point k = (0.5, 0.5, −0.5)", "conduction_bottom_at": "zone-boundary point k = (0, 0, 0.5)", "least_direct_gap_eV": 2.88, "least_direct_gap_at": "zone-boundary point k = (0.5, 0.5, −0.5)", "band_gap_with_spin_orbit_eV": 2.54}, "structure": {"cell": {"a": 5.828, "b": 5.89, "c": 6.224, "alpha": 118.25, "beta": 117.39, "gamma": 89.58}, "sites": [["In", "1a", 0, 0, 0], ["P", "1a", 0.7572, 0.2538, 0.4947], ["Se", "1a", 0.1302, 0.1786, 0.7487], ["Se", "1a", 0.4392, 0.8795, 0.2517], ["Se", "1a", 0.622, 0.5721, 0.7438], ["S", "1a", 0.8335, 0.3656, 0.2634]], "relaxed_in": "r²SCAN+rVV10", "starting_structure": "a calculated one from the Open Quantum Materials Database"}, "ground_state": {"method": "r²SCAN+rVV10", "program": "dft", "energy_above_hull_meV_per_atom": 23, "band_gap_eV": 1.94, "magnetic_order": "none"}, "notes_on_the_results": {"notes": ["The gap with spin–orbit coupling is HSE06's, less the 0.01 eV that the coupling takes from the gap in r²SCAN on this structure."]}, "run_times": {"this_property": ["HSE06 single point with band energies (6 atoms, 4×4×4 k-mesh, bands at 1 k-point): 23 s on 16 vCPUs (AMD EPYC).", "r²SCAN single point, 2 runs (6 atoms): 11 s (4×4×4 k-mesh) and 30 s (294 k-points) on 4 vCPUs (AMD EPYC).", "r²SCAN single point with band energies (6 atoms, 4×4×4 k-mesh, bands at 229 k-points): 15 s on 16 vCPUs (AMD EPYC).", "r²SCAN single point with band energies, 2 runs (6 atoms, 4×4×4 k-mesh): 12 s (bands at 15 k-points) and 16 s (bands at 44 k-points) on 4 vCPUs (AMD EPYC).", "r²SCAN+SOC single point with band energies (6 atoms, 4×4×4 k-mesh, with a search for the band edges over many further k-points): 20 s on 16 vCPUs (AMD EPYC).", "Together these used 20 vCPU-minutes.", "Of these, the runs added for a study of the band edges with spin–orbit coupling (methods run: r²SCAN, r²SCAN+SOC) used 14 vCPU-minutes.", "A calculation may also rest on runs that weren't added for it."]}}